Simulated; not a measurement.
{"formula": "LaCrSe3", "space_group": "Pnma", "property": "electric field gradients and quadrupole couplings", "method": {"name": "r²SCAN", "program": "dft", "known_error": "In our tests on 74 crystals, none a known magnet or with a U, 83 quadrupole couplings lay typically 10% from the measured ones, but small ones can be far off, and in four salts with nearly degenerate d orbitals Fe's Mössbauer splittings were mostly 1.6 to 3 times too large."}, "notes": ["The gradients are for atoms at rest. Vzz is the tensor's principal value of largest size. A coupling is the size of eQVzz/h, for the isotope's tabulated quadrupole moment Q (Stone, IAEA, INDC(NDS)-0833, 2021). A site's number counts its element's sites in the structure's order.", "The gradients are those of the magnetic state, whose order, uneven filling of the orbitals or slight distortion can give a site a gradient or an asymmetry that the structure's symmetry forbids. Where it makes a site's atoms differ, the largest is given. An NQR line leaves out the hyperfine field of that order, which would split it.", "The remaining notes are on the crystal's structure and ground state.", "r²SCAN can choose the wrong magnetic order, or give one to a crystal that really has none."], "caution": "Some of these results are doubtful; see the notes after them.", "structure": {"cell": {"a": 8.256, "b": 3.997, "c": 13.824}, "sites": [["La", "4c", 0.091, 0.25, 0.1717], ["Cr", "4c", 0.3394, 0.25, 0.9482], ["Se", "4c", 0.1931, 0.25, 0.788], ["Se", "4c", 0.3396, 0.25, 0.5054], ["Se", "4c", 0.487, 0.25, 0.1066]], "relaxed_in": "r²SCAN", "starting_structure": "a calculated one from the Materials Project"}, "values": {"sites": {"La": {"Vzz_1e21_V_per_m2": -2.16, "asymmetry": 0.48, "Vzz_axis": "towards a neighbouring Se", "isotope": "139La", "quadrupole_coupling_size_MHz": 10.8, "highest_NQR_line_MHz": 2.25}, "Cr": {"Vzz_1e21_V_per_m2": -1.72, "asymmetry": 0.62, "isotope": "53Cr", "quadrupole_coupling_size_MHz": 6.25, "highest_NQR_line_MHz": 3.32}, "Se1": {"Vzz_1e21_V_per_m2": -5.58, "asymmetry": 0.22}, "Se2": {"Vzz_1e21_V_per_m2": -10.4, "asymmetry": 0.42}, "Se3": {"Vzz_1e21_V_per_m2": -2.85, "asymmetry": 0.8}}}, "ground_state": {"method": "r²SCAN", "program": "dft", "energy_above_hull_meV_per_atom": 0, "magnetic_order": "antiferromagnetic"}, "notes_on_the_results": {"notes": ["Where the asymmetry is near 1, Vzz's sign and axis say little.", "The remaining notes are on the crystal's structure and ground state.", "Without a U, the gap in r²SCAN of a compound with moments on an open d shell can be several times too narrow."]}, "run_times": {"this_property": ["r²SCAN single point with electric field gradients (40 atoms, 48 k-points, spin-polarised): 49 s on 16 vCPUs (AMD EPYC)."]}}